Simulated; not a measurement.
{"material": "amorphous Si₃N₄", "defect": "Cl in place of N", "method": "These results are calculated by density functional theory, in the hybrid HSE06 unless a key names another functional. The film is modelled by 6 periodic cells, with no surface, which were chosen from 32 for a low energy, a wide gap and few dangling bonds. First learned NEP potentials quenched them from the melt at about 20 K/ps and a chosen density, with springs against gas molecules, and the learned PET-MAD-S 1.6 annealed those. r²SCAN then aged each by keeping whichever of over 100 local disturbances lowered it, and r²SCAN+rVV10 relaxed it to zero stress. Plain r²SCAN then relaxed its atoms once more. Each site is a random N atom of a cell. The film only relaxes about the defect, and isn't melted or annealed with it, so an impurity that was there during growth may be bonded otherwise. Our plane-wave PAW DFT code relaxed each charge at fixed volume and spin, first in r²SCAN (500 eV) from distorted starts and from the neighbouring charges' structures, and then in HSE06 (450 eV) from the best of those, at Γ. Spin–orbit coupling and zero-point motion are left out. Charged cells have Kumagai and Oba's correction, and vertical levels that of Gake et al., both in our own code, with the film's dielectric constants from perturbation theory in r²SCAN, at Γ in one to three of its cells.", "known_error": "In our tests, mostly on vacancies, H and main-group guests in oxides and nitrides, a site's thermodynamic level in HSE06 moved by 0.05 eV in VASP at the same structures (root mean square), by 0.2 in a cell four times as large, and by 0.2 with 60% more starts, which moved a mean of six sites by 0.1. Most hardly moved, and a few by 1 eV or more. Those starts moved HSE06's vertical levels by 0.4 eV, and formation energies in both HSE06 and r²SCAN by 0.2, apart from two sites in Si₃N₄. Where we compared them, HSE06's gaps of such cells lay from about 1.5 eV under measured ones (SiO₂ and AlN) to about 1 over (Nb₂O₅), so whether a level near an edge is in a real film's gap isn't settled.", "check_against_measurements": "We found no measured level of an identified defect in an amorphous nitride. In HSE06, eleven vertical levels in amorphous oxides were 0.9 eV from measured absorption, photoemission and detrapping energies (root mean square), which misses our bar of 0.6, though an absorption also has the attraction that these leave out. The error in a change was 1.2 eV, against 2.1 for predicting none. HSE06's thermodynamic levels in two silicate glasses failed against redox potentials in melts: under 80% of pairs were in order, and changes were worse than predicting none. A melt compensates each charge and these cells don't, and the errors follow the defect's charge, by about 1 eV for each unit.", "warnings": ["Some of these results are doubtful; see the notes after them."], "definitions": "A level is the Fermi level at which two relaxed charges are equal in energy, whatever barrier lies between them. A vertical level keeps the atoms of its first charge, and has no attraction between electron and hole. Each method's edges are its own highest filled and lowest empty levels of the same cell with nothing added. They can be tail states, and they and the film's own traps can lie on the miscoordinated atoms that a fast quench leaves. U is the level at which a charge gains an electron less that at which it loses one. It is given only at sites where every carrier is on or beside the defect, so its mean needn't be the difference of the mean levels. A carrier counts as spread if under about half of it lies in a sphere of 15 atoms' volume. So small a cell can't hold a shallow, hydrogen-like state. A state with no unpaired electron is spin-restricted. Each method has its own state of each charge, which is the lowest that it found, except that one with a spread carrier has to be 0.7 eV lower to count, and one with a carrier trapped elsewhere 0.5 eV. Charges that weren't tried can be lower, as the film itself can trap further carriers. A bond is any contact within 0.45 Å of the covalent radii's sum that no third atom bridges at over 80°. Formation energies have the Fermi level at the method's own valence edge, and exchange atoms with Cl₂ molecules and N₂ molecules. They leave out what the glass itself gained, where undoing the defect shows a gain. An atom's spin or share is that in its Voronoi cell.", "charges_tried": ["+2", "+1", "0", "−1"], "site": "5 of 6", "place_angstrom": [0.15, 9.09, 1.59], "bonds_of_the_N_that_was_there_in_r2scan": "Si at 1.70, Si at 1.78, Si at 1.95 Å", "the_host_cells_atoms_by_number_of_bonds_in_r2scan": {"N": {"3": 62, "4": 2}, "Si": {"4": 46, "5": 2}}, "structure_before_relaxing_made_from_the_r2scan_host": {"lattice_angstrom": [[10.525, -0.231, 0.111], [-0.231, 10.888, -0.115], [0.111, -0.115, 10.634]], "positions_angstrom": {"N1": [6.14, 2.13, 5.63], "N2": [4.15, 8.65, 9.41], "N3": [0.0, 9.87, 6.11], "N4": [9.1, 1.1, 1.69], "N5": [2.66, 4.14, 2.03], "N6": [0.7, 3.73, 5.88], "N7": [0.6, 5.98, 2.21], "N8": [2.1, 9.37, 7.78], "N9": [10.3, 8.04, 4.06], "N10": [5.44, 8.87, 4.57], "N11": [0.12, 5.37, 7.87], "N12": [2.52, 6.54, 8.42], "N13": [10.25, 6.74, 10.46], "N14": [2.95, 8.1, 3.12], "N15": [2.86, 10.4, 5.28], "N16": [4.92, 2.4, 8.09], "N17": [0.61, 7.28, 6.35], "N18": [9.26, -0.08, 9.71], "N19": [9.66, 2.34, 9.97], "N20": [4.09, 3.38, 10.2], "N21": [3.01, 10.22, 1.38], "N22": [3.93, 6.18, 0.25], "N23": [1.98, 7.76, 0.43], "N24": [7.97, 9.68, 3.12], "N25": [8.22, 8.2, 5.68], "N26": [0.35, 0.19, 3.72], "N27": [6.12, 10.61, 1.55], "N28": [1.26, 1.12, 6.49], "N29": [5.15, 4.62, 6.05], "N30": [10.47, 2.83, 3.38], "N31": [7.03, 5.16, 3.85], "N32": [1.1, 1.26, 0.99], "N33": [8.49, 5.02, 9.68], "N34": [3.44, 2.35, 5.84], "N35": [2.41, 1.85, 3.49], "N36": [1.78, 5.57, 4.56], "N37": [8.13, 8.81, 0.47], "N38": [6.83, 9.54, 8.66], "N39": [6.42, 5.4, 0.99], "N40": [5.69, 7.95, 1.97], "N41": [5.95, 7.3, 7.39], "N42": [8.55, 3.98, 1.61], "N43": [3.24, 7.78, 5.89], "N44": [8.38, 3.35, 5.62], "N45": [6.32, 7.19, 10.03], "N46": [8.67, 6.76, 2.26], "N47": [4.72, 10.14, 7.23], "N48": [7.15, 2.58, 10.06], "N49": [4.84, 0.74, 3.73], "N50": [4.03, 1.66, 1.36], "N51": [7.44, 1.88, 3.26], "N52": [3.21, 0.65, 9.47], "N53": [7.64, 5.71, 6.67], "N54": [7.04, 10.66, 5.75], "N55": [5.97, 4.81, 8.76], "N56": [2.23, 3.36, 8.13], "N57": [9.67, 5.49, 4.77], "N58": [7.55, 1.21, 7.78], "N59": [4.93, 3.42, 3.47], "N60": [4.44, 6.27, 3.86], "N61": [1.66, 4.91, 10.36], "N62": [8.75, 7.65, 8.43], "N63": [9.34, 1.27, 5.51], "Si64": [6.0, 5.54, 7.22], "Si65": [1.6, 10.38, 6.49], "Si66": [8.34, 9.19, 9.41], "Si67": [9.95, 9.41, 3.14], "Si68": [3.11, 4.68, 0.42], "Si69": [2.07, 8.8, 1.75], "Si70": [3.39, 1.04, 4.69], "Si71": [2.76, 0.76, 0.57], "Si72": [5.68, 3.25, 9.38], "Si73": [6.94, 5.61, 9.91], "Si74": [6.44, 10.62, 7.35], "Si75": [1.4, 4.75, 3.05], "Si76": [4.68, 0.23, 2.08], "Si77": [8.56, 3.54, 10.53], "Si78": [7.62, 5.35, 2.2], "Si79": [7.73, 0.42, 2.46], "Si80": [8.31, 1.43, 9.26], "Si81": [0.03, 0.45, 5.46], "Si82": [3.52, 10.02, 8.53], "Si83": [10.05, 1.04, 0.24], "Si84": [0.92, 6.4, 0.55], "Si85": [4.72, 7.88, 3.34], "Si86": [3.43, 2.38, 8.95], "Si87": [5.4, 6.75, 0.8], "Si88": [5.9, 2.08, 3.99], "Si89": [7.67, 7.37, 7.05], "Si90": [4.92, 2.91, 6.47], "Si91": [7.75, 1.63, 6.09], "Si92": [7.14, 9.31, 4.81], "Si93": [3.21, 7.25, 9.87], "Si94": [9.61, 6.15, 8.97], "Si95": [9.91, 2.84, 5.18], "Si96": [3.59, 2.8, 2.58], "Si97": [9.41, 7.81, 1.01], "Si98": [4.15, 9.3, 5.74], "Si99": [8.1, 4.95, 5.23], "Si100": [0.47, 5.53, 5.91], "Si101": [5.34, 4.91, 4.3], "Si102": [8.87, 2.61, 2.54], "Si103": [2.08, 7.7, 7.17], "Si104": [0.91, 1.52, 2.78], "Si105": [9.96, 6.51, 3.39], "Si106": [2.89, 6.87, 4.43], "Si107": [6.92, 9.07, 1.65], "Si108": [1.61, 4.97, 8.63], "Si109": [10.02, 8.13, 5.72], "Si110": [5.72, 8.21, 8.82], "Si111": [1.89, 2.71, 6.55], "Cl112": [0.15, 9.09, 1.59]}}, "gap_in_hse06_ev": 4.1, "gap_in_r2scan_ev": 3.12, "levels": [{"charges": "+2/+1", "above_valence_edge_in_hse06_ev": 2.56, "below_conduction_edge_in_hse06_ev": 1.55, "above_valence_edge_in_r2scan_ev": 1.78}, {"charges": "+1/0", "above_valence_edge_in_hse06_ev": 0.08, "below_conduction_edge_in_hse06_ev": 4.03, "above_valence_edge_in_r2scan_ev": -0.57}, {"charges": "0/−1", "above_valence_edge_in_hse06_ev": 1.55, "below_conduction_edge_in_hse06_ev": 2.55, "above_valence_edge_in_r2scan_ev": 0.74, "notes_on_hse06": ["Here a carrier lies mainly on the film's atoms beyond the defect's first neighbours at charge −1, in a trap that the film has anyway or that the defect made."]}, {"charges": "+2/0", "above_valence_edge_in_hse06_ev": 1.32, "below_conduction_edge_in_hse06_ev": 2.79, "above_valence_edge_in_r2scan_ev": 0.6}], "vertical_levels": [{"from_charge": "+1", "to_charge": "+2", "above_valence_edge_in_hse06_ev": 0.33, "below_conduction_edge_in_hse06_ev": 3.77}, {"from_charge": "+1", "to_charge": "0", "above_valence_edge_in_hse06_ev": 3.09, "below_conduction_edge_in_hse06_ev": 1.02}], "u_by_charge_in_hse06_ev": {"+1": -2.48}, "states_in_hse06": [{"charge": "+2", "unpaired_electrons": 0, "lowest_of_the_charges_tried_at_fermi_levels": "below 1.32 eV", "formation_energy_in_hse06_ev": -0.8, "formation_energy_in_r2scan_ev": 0.59, "correction_included_in_hse06_ev": 0.91, "bonds_of_the_added_Cl": "Si at 2.02 Å", "other_minima": [{"uncorrected_energy_over_this_in_hse06_ev": 0.12, "unpaired_electrons": 0}], "unpaired_electrons_tried_in_either_method": [0], "starts": {"HSE06": 2, "r²SCAN": 10}, "largest_force_ev_per_angstrom": 0.007, "relaxed_positions_of_atoms_that_moved_over_0.15_angstrom": {"N9": [10.24, 8.06, 3.85], "N14": [3.1, 8.1, 3.18], "N21": [3.2, 10.24, 1.33], "N33": [8.45, 5.32, 10.01], "N37": [8.03, 8.59, 0.41], "N39": [6.28, 5.36, 1.03], "N46": [8.51, 6.58, 2.21], "Si67": [9.79, 9.52, 3.13], "Si69": [2.6, 8.74, 1.74], "Si73": [6.77, 5.58, 9.95], "Si78": [7.44, 5.2, 2.28], "Si85": [4.84, 7.83, 3.45], "Si97": [8.74, 7.02, 0.58], "Cl112": [0.06, 9.52, 1.17]}}, {"charge": "+1", "unpaired_electrons": 1, "carriers": "on or beside the defect", "formation_energy_in_hse06_ev": 1.76, "formation_energy_in_r2scan_ev": 2.37, "correction_included_in_hse06_ev": 0.3, "bonds_of_the_added_Cl": "Si at 2.15, Si at 2.55 Å", "atoms_with_most_spin": [{"atom": "Si97", "spin": 0.34, "from_the_added_atom_angstrom": 2.6, "bonds": "N at 1.69, N at 1.70, N at 1.72, Cl at 2.55 Å"}, {"atom": "Cl112", "spin": 0.17}, {"atom": "Si67", "spin": 0.15, "from_the_added_atom_angstrom": 2.1, "bonds": "N at 1.70, N at 1.73, N at 1.91, Cl at 2.15 Å"}], "other_minima": [{"uncorrected_energy_over_this_in_hse06_ev": -0.24, "unpaired_electrons": 1, "carriers": "some trapped elsewhere in the film"}], "unpaired_electrons_tried_in_either_method": [1], "starts": {"HSE06": 2, "r²SCAN": 15}, "largest_force_ev_per_angstrom": 0.035, "relaxed_positions_of_atoms_that_moved_over_0.15_angstrom": {"N9": [10.32, 8.05, 3.84], "N14": [3.11, 8.08, 3.19], "N21": [3.2, 10.24, 1.33], "N32": [1.17, 1.44, 0.96], "N46": [8.49, 6.61, 2.32], "Si67": [9.81, 9.41, 2.96], "Si69": [2.63, 8.71, 1.73], "Si78": [7.5, 5.2, 2.23], "Si85": [4.85, 7.81, 3.44], "Si97": [9.08, 7.59, 1.05], "Si109": [10.06, 8.12, 5.57], "Cl112": [0.21, 9.76, 0.92]}}, {"charge": "0", "unpaired_electrons": 0, "carriers": "on or beside the defect", "lowest_of_the_charges_tried_at_fermi_levels": "above 1.32 eV and below 1.55 eV", "formation_energy_in_hse06_ev": 1.83, "formation_energy_in_r2scan_ev": 1.8, "bonds_of_the_added_Cl": "Si at 2.26 Å", "shortest_new_or_shortened_unbridged_contacts_between_the_films_cations": ["Si67–Si97 at 2.42 Å"], "unpaired_electrons_tried_in_either_method": [0, 2], "starts": {"HSE06": 1, "r²SCAN": 26}, "largest_force_ev_per_angstrom": 0.051, "relaxed_positions_of_atoms_that_moved_over_0.15_angstrom": {"N14": [3.11, 8.07, 3.23], "N18": [8.93, -0.03, 9.78], "N21": [3.17, 10.23, 1.36], "N23": [1.94, 7.82, 0.58], "N26": [0.32, 0.09, 3.52], "N28": [1.28, 1.11, 6.32], "N32": [1.17, 1.45, 1.0], "N37": [7.98, 8.78, 0.46], "Si67": [9.81, 9.31, 2.91], "Si69": [2.64, 8.71, 1.79], "Si81": [0.06, 0.4, 5.27], "Si83": [10.06, 0.9, 0.17], "Si85": [4.85, 7.8, 3.45], "Si97": [9.21, 7.82, 1.1], "Cl112": [0.38, 10.09, -0.52]}}, {"charge": "−1", "unpaired_electrons": 1, "carriers": "some trapped elsewhere in the film", "lowest_of_the_charges_tried_at_fermi_levels": "above 1.55 eV", "formation_energy_in_hse06_ev": 3.39, "formation_energy_in_r2scan_ev": 2.54, "correction_included_in_hse06_ev": 0.09, "bonds_of_the_added_Cl": "Si at 2.27 Å", "shortest_new_or_shortened_unbridged_contacts_between_the_films_cations": ["Si67–Si69 at 2.37 Å"], "atoms_with_most_spin": [{"atom": "Si97", "spin": 0.23, "from_the_added_atom_angstrom": 3.1, "bonds": "N at 1.68, N at 1.71, N at 1.74 Å"}, {"atom": "Si67", "spin": 0.17, "from_the_added_atom_angstrom": 3.3, "bonds": "N at 1.69, N at 1.73, Si at 2.37 Å"}, {"atom": "Si69", "spin": 0.13, "from_the_added_atom_angstrom": 3.3, "bonds": "N at 1.71, N at 1.72, N at 1.72, Si at 2.37 Å"}], "unpaired_electrons_tried_in_either_method": [1], "starts": {"HSE06": 2, "r²SCAN": 21}, "largest_force_ev_per_angstrom": 0.028, "relaxed_positions_of_atoms_that_moved_over_0.15_angstrom": {"N3": [0.04, 9.84, 5.96], "N9": [10.42, 7.96, 3.94], "N14": [3.09, 8.07, 3.19], "N18": [8.92, -0.04, 9.8], "N21": [3.16, 10.25, 1.33], "N24": [7.65, 9.72, 3.13], "N26": [0.43, 0.11, 3.55], "N27": [6.12, 10.72, 1.4], "N32": [1.17, 1.45, 1.0], "Si67": [10.74, 9.19, 2.83], "Si69": [2.34, 8.83, 1.85], "Si81": [0.05, 0.4, 5.26], "Si97": [9.18, 7.75, 1.11], "Cl112": [0.37, 10.08, -0.5]}}], "notes_on_the_results": {"warnings": ["In Si₃N₄, in both HSE06 and r²SCAN, a longer search lowered a few sites of defects in place of N by 2 eV or more, as the network rebonded about them, so these formation energies are the least settled."]}}